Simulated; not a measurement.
{"property": "migration barrier of a dopant or an impurity", "host": "LiTaO3", "host_structure": "rhombohedral", "guest": "Zn", "defect": "interstitial Zn", "charge": 2, "unpaired_electrons": 0, "choice_of_charge": "A rough first look in r²SCAN tried the charges +2 and 0, and set aside 0, for which it had no lowest form that held its carriers. This one was taken as the only one left. It needn't be the stable one at a given Fermi level.", "definition": "The highest point of the lowest path that was found on which the guest can travel without end in at least one direction, counted from the defect's lowest form (a form is a relaxed local minimum), at a fixed charge and spin. As for diffusion in equilibrium, the path needn't pass through that form, though a guest that starts there has to get out of it first. The guest may take a host atom's site while that atom stays beside it (within 3.3 Å for the lowest form, unless the path has a lower one, and about 4.7 Å on the way, or 0.3 Å more in the larger cell). It leaves out the energy to form the defect, and any trapping at others.", "method": "Plane-wave PAW DFT in our DFT code, on the host's r²SCAN lattice, with the supercell fixed and all atoms free. Forms were relaxed from many starts and joined by climbing-image elastic bands, in r²SCAN at 420 eV, in 80 sites with one mean-value k-point. The search then went on from its low forms and hops in 250 sites with the Γ point. In all it took 106 relaxations and 70 bands in r²SCAN. r²SCAN's barrier is from single points on the deciding structures, at 520 eV with one mean-value k-point. HSE06's adds to each of those the change from r²SCAN to HSE06 in the 80-site cell, where both relaxed the forms and the bands. HSE06 had no search of its own. The barrier has no spin polarisation. Single points at 420 eV, with the searches' k-points, then tested the lowest form and the highest saddle against r²SCAN's triplet and, if that lay under 2.5 eV above, against a start with opposite spins. Warnings about magnetism can come from those. A charged cell has a uniform background, and no correction, which would nearly cancel in a barrier. There is no zero-point, thermal, spin–orbit or added dispersion term.", "known_errors": "Against measured barriers of interstitials, r²SCAN missed 13 in covalent semiconductors, mostly silicon, by 0.11 eV on average (at worst 0.75 too low); 5 of H, Li and He in TiO₂, SnO₂ and In₂O₃ by 0.42 eV on average (at worst 1.15 too low); and 10 loosely measured ones, most in nitrides, by 0.43 eV on average (at worst 1.15 too low). HSE06 did about as well. None was of a halogen or in HfO₂, ZrO₂ or Al₂O₃, and a measured barrier can include trapping or be along a harder direction. The search can miss a lower form or path. A second one, with other random starts and twice the effort, moved 3 of 97 barriers by over 0.1 eV. VASP, on the same structures, came within 0.02 eV of 18 r²SCAN barriers of closed-shell defects in hosts with a gap, on average, and 0.11 at worst.", "migration_barrier_eV": {"r2SCAN": 1.87, "HSE06": 1.9}, "r2SCAN_barrier_is_for_travel": "within the (0 0 1) plane", "directions": {"about": "These are r²SCAN's as relaxed, and those by extent count from form A. Directions and planes are in the conventional cell, and stand for their equivalents, which together may span more dimensions than one path does. All but the lowest had a lighter search, and so are upper bounds.", "r2SCAN_barriers_by_extent_of_travel_eV": {"within the (0 0 1) plane": 1.88, "in all three dimensions": 2.21}}, "path": {"about": "Structures and energies here are r²SCAN's as relaxed, before the final single points, and energies count from form A. A letter stands for all of a form's copies by symmetry, and a hop may be taken either way. Up to five of the lowest forms are listed, with those on the path. Other atoms than those named may lie well off their sites.", "forms": {"A": {"r2SCAN_energy_eV": 0.0, "is": "Zn on a site of Li, with a displaced Li atom 3.1 Å from it. Nearest to the guest are 3 O at 1.98 to 1.99 Å and 3 O at 2.30 to 2.36 Å."}, "B": {"r2SCAN_energy_eV": 0.68, "is": "Zn 0.4 Å from a site of Li, with a displaced Li atom 2.1 Å from it. Nearest to the guest are 6 O at 2.05 to 2.08 Å and 1 Li at 2.14 Å."}, "C": {"r2SCAN_energy_eV": 0.74, "is": "Zn between the sites. Nearest to the guest are 6 O at 2.03 to 2.13 Å and 1 Li at 2.17 Å."}, "D": {"r2SCAN_energy_eV": 2.1, "is": "Zn 0.4 Å from a site of Li, with a displaced Li atom 2.1 Å from it. Nearest to the guest are 6 O at 2.03 to 2.10 Å and 1 Li at 2.14 Å."}}, "hops": [{"hop": 1, "between": ["C", "A"], "largest_moves": "Li by 3.0 Å and Zn by 1.5 Å", "r2SCAN_energies_along_it_eV": [0.74, 0.93, 1.11, 0.96, 0.65, 0.31, 0.11, 0.0]}, {"hop": 2, "between": ["C", "B"], "largest_moves": "Zn by 3.0 Å and Li by 1.7 Å", "r2SCAN_energies_along_it_eV": [0.74, 0.85, 1.08, 1.53, 1.88, 1.74, 1.27, 0.89, 0.68], "is_the_highest": true}], "a_sequence_of_hops_that_repeats": [1, 2, 2, 1], "at_the_highest_saddle": "Nearest to the guest are 2 O at 1.79 to 1.81 Å and 1 O at 2.16 Å."}, "r2SCAN_as_relaxed_by_sites_in_the_supercell_eV": {"80": 1.89, "250": 1.88, "80, for the larger cell's form and saddle": 1.89}, "structures": {"about": "The cells are the host's r²SCAN ones. The atoms are those within 4.5 Å of the guest, in Å from it, as r²SCAN relaxed them. The saddle needn't lie beside the lowest form.", "space_group": "R3c (161)", "conventional_cell_ang": [[5.137, 0.0, 0.0], [-2.568, 4.449, 0.0], [0.0, 0.0, 13.802]], "supercell_ang": [[0.0, 0.0, -13.802], [0.0, 14.829, 4.601], [12.842, 7.414, -4.601]], "lowest_form": ["Zn 0.00 0.00 0.00", "O -0.90 1.67 0.57", "O 1.91 -0.03 0.56", "O -0.93 -1.67 0.55", "O 0.65 1.41 -1.70", "O -1.54 -0.17 -1.71", "O 0.90 -1.35 -1.72", "Li 0.02 -2.97 -0.79", "Ta 0.01 0.00 -3.11", "Ta -2.60 -1.50 -0.79", "Ta 0.02 3.01 -0.80", "Ta 2.63 -1.50 -0.79", "O -3.17 -0.05 0.55", "O 1.60 -2.75 0.54", "O 1.58 2.80 0.55", "O -1.62 0.21 2.85", "O 1.01 1.32 2.85", "O 0.69 -1.51 2.89", "Ta -2.59 1.49 1.54", "Ta 2.61 1.53 1.53", "Ta 0.04 -3.00 1.72", "Li -2.56 -1.48 2.21", "Li 0.01 2.97 2.21", "Li 2.61 -1.46 2.22", "Li -2.56 1.48 -2.39", "Li 2.58 1.49 -2.39", "Ta 0.01 0.04 3.84", "O -1.81 -2.99 -1.74", "O -1.63 3.17 -1.75", "O 3.57 -0.16 -1.75", "Li 0.01 -2.97 -2.85", "O -0.99 1.31 -4.04", "O 1.66 0.21 -4.03", "O -0.61 -1.53 -4.07", "O -3.46 -2.75 0.56", "O 4.12 -1.64 0.57", "O -0.63 4.39 0.56", "O -0.59 -4.42 0.53"], "highest_saddle": ["Zn 0.00 0.00 0.00", "O 0.45 -1.13 -1.32", "O -0.42 0.98 1.46", "O -1.77 0.65 -1.04", "O 1.82 -0.77 1.18", "O 0.36 2.31 -1.00", "Li -1.41 -0.87 1.95", "Li 1.45 0.72 -1.99", "O -0.28 -2.41 1.21", "Ta -1.37 2.34 -0.08", "Ta 1.39 -2.46 -0.09", "Ta 1.41 0.74 2.37", "Ta -1.31 -0.83 -2.49", "O -2.19 -2.08 -1.14", "O 2.30 2.01 1.27", "O 3.21 0.62 -1.06", "O -0.28 0.50 -3.41", "O -3.21 -0.84 1.26", "O 0.35 -0.59 3.55", "O -2.89 2.03 1.20", "O 2.99 -2.12 -1.04", "Li -1.24 2.15 2.96", "O -0.64 3.64 1.23", "Li 1.30 3.62 0.59", "Li 1.28 -2.28 2.95", "Li 3.84 -0.78 0.56", "O 0.64 -3.87 -1.06", "O 2.24 -0.58 -3.39", "O -2.26 0.47 3.49", "O -0.64 -2.33 -3.43", "O 0.67 2.13 3.60", "Li -3.84 0.71 -1.71", "Li -1.27 -3.78 -1.74", "O -2.29 3.57 -1.10", "O 1.91 2.10 -3.36", "O 2.22 -3.59 1.26", "Ta -3.80 -2.26 -0.13", "Ta 3.87 2.16 -0.12"]}, "warnings_in_any_run_including_those_set_aside": {"cutoff_below_recommended": "The cutoff of 420 eV is below the recommended 500 eV.", "changed_orbitals": "An atom's p, d or f electrons moved to other orbitals or atoms between two SCF runs.", "neb_end_point": "The last end point is roughly 0.006 eV above its minimum, with a residual force of 0.078 eV/Å, so the barrier from this end point is underestimated.", "neb_electronic_states": "The barrier may be based on energies from two different electronic states.", "lost_moment": "An atom or the cell lost its initial magnetic moment."}, "run_times": ["a first look at one charge, with several r²SCAN relaxations side by side, in our DFT code (81 atoms): 156 s on 16 vCPUs (AMD EPYC).", "a stretch of the search, which is many r²SCAN relaxations and elastic bands, in our DFT code, 3 runs (81 to 251 atoms): 141 to 6,078 s each on 16 vCPUs (AMD EPYC).", "r²SCAN single point, in our DFT code, 2 runs (81 atoms): 14 to 15 s each on 16 vCPUs (AMD EPYC).", "r²SCAN single point, at the higher cutoff and on the finer mesh, in our DFT code, 2 runs (251 atoms): 62 to 64 s each on 16 vCPUs (AMD EPYC).", "relaxations in r²SCAN and then in HSE06, in our DFT code (81 atoms): 61 s on 16 vCPUs (AMD EPYC).", "elastic bands in r²SCAN and then in HSE06, with their ends' relaxations, in our DFT code (81 atoms): 335 s on 16 vCPUs (AMD EPYC).", "HSE06 single point, in our DFT code (81 atoms): 52 s on 16 vCPUs (AMD EPYC).", "r²SCAN single points that test a closed shell against spin-polarised states, in our DFT code, 3 runs (81 to 251 atoms): 33 to 145 s each on 16 vCPUs (AMD EPYC)."]}